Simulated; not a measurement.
{"formula": "FeHfTaO6", "space_group": "P4_2nm", "property": "orbital make-up of the electronic states", "method": {"name": "r²SCAN+U (U = 2.5 eV on Fe), with Löwdin's projections of the states", "program": "our DFT code", "known_error": "In our tests on eleven compounds of Cr to Ni, VASP's U, which acts on other orbitals than our DFT code's, gave the d states 1 to 9 points more of the valence edge, in one made the lowest empty state another band's, and moved the d states' centre up by up to 0.4 eV and the anion's p down by up to 0.6 in the five where those were compared, while another choice of orbitals often changes a share by 10 to 60% of itself."}, "notes": ["Our DFT code projects the states on free atoms' orbitals, made orthogonal by Löwdin's method, and our own script averages over energy, so counts and shares are approximate.", "A shell's centre is the mean energy of the middle 80% of its filled states, over all its element's atoms, and its marks are the means around their 10% and 90% points. Its count includes its share of the bonds, so a formally empty shell has one too.", "What a shell has below the lowest energy that is counted, as in the 2s bands of N, O and F, is left out, so its count can be short.", "Energies are from the valence-band top, and states are counted down to −12 eV. A shell may have gaps between its marks, so its centre is a mean and needn't be a level. Weight in a distant band can pull a mark far out, and the centre too.", "The U lowers the filled states of the shell that it acts on and raises the empty ones, so these figures depend on its size.", "The shares of the highest filled and the lowest empty state are means over any states that are degenerate with them. Those within 0.3 eV can differ, since a flatter band nearby can outweigh that state.", "The rest of the states lies in shells that aren't named, such as most elements' outer s, or in no orbital, as between the atoms. Most metals' empty p shells aren't projected on, so their neighbours' counts and shares take in part of that weight.", "These states are calculated without spin–orbit coupling, which would split Hf 5d and Ta 5d.", "The remaining notes are on the crystal's structure and ground state.", "In our tests on oxides, the gap in r²SCAN with a U missed measured ones by 0.5 eV on average, and was about as often too wide as too narrow.", "r²SCAN+U can choose the wrong magnetic order, or give one to a crystal that really has none."], "structure": {"cell": {"a": 4.739, "c": 9.316}, "sites": [["Fe", "2a", 0, 0, 0], ["Hf", "2a", 0, 0, 0.3317], ["Ta", "2a", 0, 0, 0.6661], ["O", "4c", 0.1908, 0.1908, 0.8303], ["O", "4c", 0.1962, 0.1962, 0.5076], ["O", "4c", 0.2021, 0.2021, 0.1643]], "relaxed_in": "r²SCAN+U (U = 2.5 eV on Fe)", "starting_structure": "a calculated one from the Alexandria database"}, "values": {"filled_shells": {"Fe 3d": {"electrons_per_atom": 5.6, "centre_eV": -5.85, "lower_mark_eV": -6.8, "upper_mark_eV": -2.0}, "Hf 5d": {"electrons_per_atom": 1.6, "centre_eV": -3.53, "lower_mark_eV": -5.3, "upper_mark_eV": -1.4}, "Ta 5d": {"electrons_per_atom": 2.3, "centre_eV": -3.96, "lower_mark_eV": -5.5, "upper_mark_eV": -1.9}, "O 2p": {"electrons_per_atom": 5.0, "centre_eV": -2.59, "lower_mark_eV": -5.0, "upper_mark_eV": -0.7}}, "shares_within_0.3_eV_of_the_valence_band_top_percent": {"O 2p": 90, "Fe 3d": 7, "Hf 5d": 1, "the rest": 2}, "shares_within_0.3_eV_of_the_conduction_band_bottom_percent": {"Fe 3d": 88, "O 2p": 6, "Ta 5d": 3, "Hf 5d": 2, "the rest": 1}, "shares_of_the_highest_filled_state_percent": {"O 2p": 99}, "shares_of_the_lowest_empty_state_percent": {"Fe 3d": 88, "Ta 5d": 6, "O 2p": 3, "Hf 5d": 2, "the rest": 1}}, "ground_state": {"method": "r²SCAN+U", "program": "our DFT code", "energy_above_hull_meV_per_atom": 32, "magnetic_order": "antiferromagnetic"}, "run_times": {"this_property": ["Our DFT code, r²SCAN+U single point with density of states (36 atoms, 54 k-points, 432-point k-mesh for the density of states, spin-polarised): 9.7 min on 16 vCPUs (AMD EPYC)."]}}